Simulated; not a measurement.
{"formula": "NbMnSi", "space_group": "P-62m", "property": "orbital make-up of the electronic states", "method": {"name": "r²SCAN, with Löwdin's projections of the states", "program": "our DFT code", "known_error": "In our tests on 61 crystals, our DFT code and VASP agreed within 0.05 eV on a centre and 1 point on a share nine times in ten, but another choice of orbitals often changes a share by 10 to 60% of itself, and typically moves a centre by 0.1 eV, or by 0.3 for an early metal's d and 0.7 for a metal's p."}, "notes": ["Our DFT code projects the states on free atoms' orbitals, made orthogonal by Löwdin's method, and our own script averages over energy, so counts and shares are approximate.", "A shell's centre is the mean energy of the middle 80% of its filled states, over all its element's atoms, and its marks are the means around their 10% and 90% points. Its count includes its share of the bonds, so a formally empty shell has one too.", "Energies are from the Fermi level, and states are counted down to −12 eV, or −17 for Nb 4d and Si 3p. A shell may have gaps between its marks, so its centre is a mean and needn't be a level. Weight in a distant band can pull a mark far out, and the centre too.", "Densities of states are of both spins, and are converged to about 5%, except beside narrow peaks and in dips. Those at the Fermi level are averaged over about 0.1 eV, so beside a steep edge they take in its tail.", "The rest of the states lies in shells that aren't named, such as most elements' outer s, or in no orbital, as between the atoms. Most metals' empty p shells aren't projected on, so their neighbours' counts and shares take in part of that weight.", "The remaining notes are on the crystal's structure and ground state.", "A real form can lie above another if it is made at high pressure or temperature. DFT can also misrank two forms, as r²SCAN puts rutile above anatase, and hcp Co above bcc.", "r²SCAN can give a metal moments that are too large, or that the real one lacks, and can choose the wrong order."], "caution": "The crystal's structure or ground state is in some doubt; see the notes after the results.", "structure": {"cell": {"a": 6.495, "c": 3.538}, "sites": [["Nb", "3f", 0.4112, 0, 0], ["Mn", "3g", 0.7503, 0, 0.5], ["Si", "1a", 0, 0, 0], ["Si", "2d", "1/3", "2/3", 0.5]], "relaxed_in": "r²SCAN", "starting_structure": "a measured one from the Crystallography Open Database"}, "values": {"filled_shells": {"Nb 4d": {"electrons_per_atom": 4.5, "centre_eV": -2.44, "lower_mark_eV": -6.0, "upper_mark_eV": -0.5}, "Mn 3d": {"electrons_per_atom": 5.8, "centre_eV": -2.39, "lower_mark_eV": -4.3, "upper_mark_eV": -0.6}, "Si 3p": {"electrons_per_atom": 3.0, "centre_eV": -3.64, "lower_mark_eV": -5.6, "upper_mark_eV": -1.5}}, "states_at_the_fermi_level_per_eV_per_atom": 0.56, "mean_states_per_eV_per_atom_in_ranges_from_the_fermi_level": {"−1.5 to 0 eV": 0.77, "−0.3 to 0 eV": 0.68, "0 to 0.3 eV": 0.42, "0 to 1.5 eV": 0.52}, "shares_at_the_fermi_level_percent": {"Mn 3d": 46, "Nb 4d": 41, "Si 3p": 7, "the rest": 6}, "states_at_the_fermi_level_per_eV_per_atom_of_its_element": {"Nb 4d": 0.69, "Mn 3d": 0.77, "Si 3p": 0.12}}, "ground_state": {"method": "r²SCAN", "program": "our DFT code", "energy_above_hull_meV_per_atom": 11, "magnetic_order": "antiferromagnetic"}, "notes_on_the_results": {"notes": ["Within 1.5 eV of the Fermi level the density of states, per eV and atom and averaged over about 0.1 eV, is highest (0.96) at −0.90 eV. Within 1.5 eV of the Fermi level it is lowest (0.34) at +0.55 eV.", "The remaining notes are on the crystal's structure and ground state.", "The crystal lies 11 meV per atom above another structure of this formula, one built by analogy with a form of NbFeSi, in space group Pnma.", "In its magnetic order, a distortion shifts atoms by up to 0.02 Å, which is averaged out in the structure that is given."]}, "run_times": {"this_property": ["Our DFT code, r²SCAN single point with density of states (18 atoms, 240 k-points, 1,140-point k-mesh for the density of states, spin-polarised): 4.9 min on 16 vCPUs (AMD EPYC)."]}}